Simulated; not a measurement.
{"formula": "Ca2InSi2", "space_group": "P4/mbm", "property": "optical response and colour of a metal", "method": {"name": "r²SCAN", "program": "dft", "known_error": "In our tests on 21 metals, its reflectance near 633 nm missed the measured one by 4 percentage points in the median, but by 19 to 28 in copper, TiN and AuAl₂, and in an earlier test by 38 in VN."}, "notes": ["The spectrum is that of independent particles, without local fields or spin–orbit coupling. The free electrons' damping isn't calculated, but taken as 0.1 eV. The transitions between bands are smeared by 0.1 eV, and their lifetimes, which would smooth peaks and dips, are left out.", "A reflectance is a flat surface's at normal incidence, and the colour is that of its mirror reflection in daylight. They and ε are means over polarisations. The film is free-standing and has that mean ε, and the sunlight is AM1.5G. The sphere is far smaller than the wavelength, and a value for a range is a mean over photon energy. The dip is the lowest clear local minimum from 390 to 750 nm, and its place is only rough.", "The lowest plasmon is taken as the first energy at which ε₁ rises through zero with an ε₂ under 2, or under 5 if that zero is sharp. The strongest peak of energy loss can lie far higher. Over 8 eV ε₁ often grazes zero, so the plasmon can be many eV wide, and another zero could have counted. Its energy hasn't been tested against measurement."], "structure": {"cell": {"a": 7.149, "c": 4.527}, "sites": [["Ca", "4g", 0.176, 0.676, 0], ["In", "2b", 0, 0, 0.5], ["Si", "4h", 0.3835, 0.8835, 0.5]], "relaxed_in": "r²SCAN", "starting_structure": "a calculated one from the Alexandria database"}, "values": {"unscreened_plasma_energy_of_free_electrons_eV": 3.81, "least_unscreened_plasma_energy_over_polarisations_eV": 3.03, "polarisation_of_plasmon_and_onset": "across c", "lowest_plasmon_eV": 13.05, "interband_onset_eV": null, "reflectance_percent": {"450 nm": 48, "550 nm": 47, "633 nm": 43, "650 nm": 45}, "permittivity_at_633_nm": {"ε1": 3.4, "ε2": 14}, "dip_in_reflectance": {"wavelength_nm": 610, "reflectance_percent": 42}, "interband_ε2": {"0.5 eV": 18, "0.75 eV": 27, "1 eV": 22, "1.25 eV": 25, "1.5 eV": 22, "2 eV": 14, "3 eV": 17, "5 eV": 5.7}, "colour_CIELAB": {"L*": 74, "a*": -4, "b*": -3, "C*": 5}, "sunlight_absorbed_by_an_opaque_piece_percent": 48, "daylight_through_a_10_nm_film_percent": 25, "width_of_hyperbolic_range_eV": 0.0, "absorption_of_a_small_sphere_in_water_um2_per_um3": {"400 to 700 nm": 15, "700 to 1350 nm": 6.7}, "mean_interband_ε2_from_800_to_2500_nm": 23}, "ground_state": {"method": "r²SCAN", "program": "dft", "energy_above_hull_meV_per_atom": 58, "magnetic_order": "none"}, "notes_on_the_results": {"notes": ["The free electrons' plasma energy is 3.81 eV (4.1 across c and 3.0 along c). The plasmon is given for light polarised across c, where the crystal conducts best. That polarisation's ε₁ first rises through zero at 0.94 eV, but with an ε₂ of 26 that is too damped to count as a plasmon. The lowest zero that is sharp, or has little loss, is the plasmon at 13.05 eV.", "Up to 8 eV, the mean ε₂ of the transitions between bands has local peaks of 27 at 0.8 eV, 21 at 2.4 eV and 7.1 at 5.5 eV. For light polarised across c, the ε₂ of the transitions between bands is already over 1 at 0.3 eV, the lowest energy that is looked at, so no onset is given. A clear window, in which it stays under 1 just above the plasmon, is looked for only where the plasmon lies under 5 eV.", "At 633 nm, by axis, ε is 4.2 + 17i across c and 1.6 + 8.0i along c. Depending on the polarisation, it reflects 48% across c and 35% along c, a contrast of 13 points.", "Between 0.5 and 5 eV, a small sphere of it in water absorbs with its most prominent peak at 1.96 eV, where its cross-section for each volume is 13 μm² per μm³ and ε is 1.7 + 8.0i for the polarisation that absorbs most. By 5 eV that cross-section has risen further, to 106. The sphere's plasmon needs ε₁ near −3.5 and a small ε₂.", "From 2.44 eV to 5.47 eV, ε₁ is negative for one polarisation and positive for another, and that is the widest of several such stretches. But to count as hyperbolic it has to be larger in size than ε₂ in both, and no such range is 0.05 eV wide. Within that stretch it comes nearest at 3.88 eV, where ε is −8.6 + 8.6i across c and 5.1 + 6.1i along c."]}, "run_times": {"this_property": ["r²SCAN single point with independent-particle optics (10 atoms, 250 k-points, 127 bands, k·p interpolation between the k-points): 75 s on 4 vCPUs (Intel Xeon)."]}}